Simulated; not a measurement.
{"material": "amorphous Zn₆₁In₃₉ oxide", "family": "amorphous oxide semiconductors", "design": {"base": "In", "second": "Zn", "second_percent": 61, "third": null, "third_percent": 0, "fourth": null, "fourth_percent": 0}, "nominal_atomic_percent": {"In": 17.77, "O": 54.44, "Zn": 27.79}, "method": "One cell of this glass, which learned potentials quenched from the melt and DFT then relaxed. One cell's values scatter about the glass's. Springs kept the hot anions from pairing. So fast a quench leaves more disorder than a real glass has, and the composition may really crystallise or unmix. VASP then calculated the cells in r²SCAN+rVV10 at one k-point, without spin. A cell counts as relaxed if no force is over 0.15 eV/Å. A learned potential proposes how the ions follow a strain or a field, and directions in which it slides are pinned. That can leave one cell's modulus a fifth too high. The moduli are Voigt's averages, an upper bound. Neighbours are counted within 1.32 times the cation's usual distance to its three nearest anions, and their means are over the cations. The mean bond length averages each kind of bond's median. The formation energy is from the elements' crystals and molecules, whose runs had their own cutoff and k-meshes, with no correction. The electrons' responses are plain r²SCAN's. ε∞ is from our DFT code, by perturbation theory on a 3×3×3 mesh, with the cells as VASP had relaxed them. The ions' part of κ is VASP's, with Born charges from a finite field at one k-point. The spectrum is VASP's, of independent electrons on a 3×3×3 mesh, with the empty bands raised by HSE06's shift. Tauc's line is fitted where α is 30,000 to 200,000 per cm, and no gap is given where it ends well below the cells' lowest transitions. The index is at 633 nm, from our DFT code's ε∞, with that spectrum's dispersion.", "check_against_measurements": {"summary": "Against measurements on dense films and bulk glasses of oxides and oxynitrides, this method's mean error, and its root-mean-square error in a change, were: density 1% low and 5% (45 cases); Young's modulus 18% low and 21% (29 cases); index 1% high and 3% (34 cases); dielectric constant κ 3% low and 37% (76 cases); Tauc gap 13% low and 23% (31 cases, and 1 with no value). Over amorphous materials of all sorts, they were 1% high and 2% for 50 bond lengths, and 1% high and 13% for 53 coordination numbers. No formation energy or thermal conductivity was compared. Those cases had ε∞ from VASP's finite field at one k-point, so the index and κ with our DFT code's ε∞ haven't been compared with measurements.", "properties": {"density": {"bar": "met", "least_change_taken_as_resolved": "12%"}, "Young's modulus": {"bar": "missed, with an error in a change of 21% (23% among films), against a bar of 11% and 64% for predicting no change", "least_change_taken_as_resolved": "26%"}, "refractive index": {"bar": "missed, with an error in a change of 4.1% among films, against a bar of 3.5% and 19% for predicting no change", "least_change_taken_as_resolved": "7%"}, "dielectric constant κ": {"bar": "missed, with an error in a change of 37% (45% among films), against a bar of 15% and 90% for predicting no change", "least_change_taken_as_resolved": "57%"}, "mean bond length": {"bar": "missed, with an error in a change of 2.7% among films, against a bar of 2% and 22% for predicting no change", "least_change_taken_as_resolved": "4%"}, "mean coordination number": {"bar": "missed, with an error in a change of 13% (15% among films), against a bar of 10% and 69% for predicting no change", "least_change_taken_as_resolved": "17%"}}}, "atoms_in_the_cell": {"In": 18, "O": 55, "Zn": 28}, "density_g_per_cm3": 6.184, "youngs_modulus_gpa": 94.905, "mean_coordination": 4.761, "mean_bond_length_angstrom": 2.059, "formation_energy_ev_per_atom": -1.624, "static_dielectric_constant": 15.198, "refractive_index": 2.249, "bulk_modulus_gpa": 101.725, "shear_modulus_gpa": 35.294, "electronic_dielectric_constant": 4.547, "hse06_gap_between_levels_at_gamma_ev": 2.055, "failures": [], "structure_from_the_learned_potential": {"cubic_cell_side_angstrom": 10.891, "positions_angstrom": {"In": [[7.921, 2.346, 3.003], [7.659, 7.565, 10.025], [10.244, 7.923, 1.056], [7.734, 4.978, 0.955], [0.512, 1.93, 8.696], [6.499, 7.534, 7.071], [5.814, 2.336, 0.137], [7.387, 10.31, 1.686], [10.575, 2.247, 5.614], [8.208, 2.456, 8.408], [2.428, 8.71, 1.684], [7.699, 7.649, 3.957], [5.458, 4.603, 3.317], [2.629, 0.634, 4.361], [8.272, 4.525, 5.626], [2.184, 5.67, 3.987], [8.69, 10.42, 6.569], [0.988, 0.623, 0.887]], "O": [[2.978, 5.383, 10.249], [6.178, 0.193, 0.121], [0.053, 5.74, 4.273], [8.501, 9.618, 8.472], [4.518, 8.28, 6.144], [1.865, 2.093, 10.358], [10.082, 4.179, 6.639], [0.257, 6.239, 8.373], [0.431, 9.681, 1.83], [1.613, 4.356, 2.374], [3.948, 3.203, 3.858], [2.3, 9.899, 5.637], [8.948, 0.657, 2.279], [6.332, 8.849, 2.859], [6.029, 8.555, 8.984], [3.578, 9.97, 3.041], [10.793, 8.607, 9.813], [6.908, 0.907, 7.798], [2.463, 10.169, 0.0], [4.714, 3.012, 6.634], [7.25, 9.207, 5.605], [1.905, 7.76, 3.691], [10.181, 0.151, 5.058], [3.978, 5.984, 2.686], [8.313, 6.789, 8.204], [2.586, 5.503, 6.043], [9.658, 1.371, 7.334], [10.308, 8.57, 6.251], [7.268, 6.344, 5.485], [1.794, 3.481, 7.917], [8.462, 9.087, 0.397], [4.163, 8.004, 0.567], [9.983, 3.43, 9.308], [9.522, 8.293, 3.205], [5.054, 6.109, 7.999], [1.706, 2.14, 5.461], [1.542, 1.364, 2.713], [9.105, 6.362, 0.203], [6.91, 6.083, 2.693], [7.451, 4.137, 7.531], [6.427, 3.467, 1.804], [2.783, 8.01, 8.692], [1.313, 7.084, 0.83], [4.254, 10.802, 8.659], [4.608, 0.407, 5.427], [6.261, 6.234, 0.039], [10.265, 0.944, 10.478], [6.77, 3.419, 4.535], [4.751, 2.938, 9.318], [1.164, 0.043, 8.05], [7.635, 3.002, 10.368], [3.995, 1.754, 1.058], [6.288, 0.753, 3.151], [9.265, 3.704, 1.711], [9.403, 3.205, 4.242]], "Zn": [[9.578, 10.157, 9.947], [10.029, 7.86, 8.044], [6.682, 10.41, 9.152], [10.135, 10.315, 3.271], [0.59, 10.111, 6.421], [0.88, 5.05, 7.002], [3.773, 10.054, 6.927], [5.054, 1.525, 7.795], [2.578, 5.597, 1.211], [5.484, 7.263, 1.775], [10.863, 7.647, 4.581], [4.635, 6.309, 9.929], [5.903, 10.142, 4.496], [10.563, 4.354, 2.979], [4.219, 8.977, 9.759], [3.394, 0.888, 10.147], [4.683, 0.303, 2.065], [5.308, 2.174, 4.944], [9.457, 5.134, 8.51], [1.532, 9.499, 9.23], [5.561, 4.272, 7.845], [2.898, 3.414, 6.26], [9.504, 2.65, 0.157], [1.49, 6.762, 9.736], [2.873, 3.62, 9.519], [2.799, 2.806, 2.306], [3.363, 8.58, 4.607], [3.442, 6.909, 7.162]]}}, "structure_relaxed_by_dft": {"cubic_cell_side_angstrom": 10.866, "positions_angstrom": {"In": [[7.903, 2.347, 2.987], [7.641, 7.564, 9.985], [10.217, 7.902, 1.052], [7.714, 4.972, 0.936], [0.518, 1.937, 8.672], [6.463, 7.505, 7.051], [5.795, 2.333, 0.15], [7.376, 10.285, 1.688], [10.545, 2.231, 5.606], [8.204, 2.438, 8.391], [2.424, 8.69, 1.677], [7.684, 7.632, 3.952], [5.453, 4.613, 3.326], [2.616, 0.612, 4.355], [8.255, 4.516, 5.625], [2.182, 5.655, 3.975], [8.654, 10.388, 6.561], [0.996, 0.627, 0.884]], "O": [[2.973, 5.376, 10.219], [6.148, 0.181, 0.127], [0.053, 5.721, 4.29], [8.468, 9.583, 8.464], [4.518, 8.253, 6.126], [1.857, 2.099, 10.342], [10.055, 4.141, 6.635], [0.258, 6.225, 8.349], [0.437, 9.661, 1.818], [1.604, 4.347, 2.367], [3.927, 3.233, 3.877], [2.29, 9.852, 5.624], [8.939, 0.663, 2.258], [6.313, 8.833, 2.855], [5.997, 8.53, 8.957], [3.571, 9.94, 3.036], [10.766, 8.591, 9.788], [6.912, 0.891, 7.73], [2.477, 10.15, 10.86], [4.709, 3.013, 6.618], [7.231, 9.172, 5.589], [1.893, 7.74, 3.67], [10.139, 0.151, 5.046], [3.975, 5.988, 2.684], [8.281, 6.768, 8.167], [2.576, 5.488, 6.023], [9.654, 1.34, 7.338], [10.267, 8.559, 6.237], [7.225, 6.315, 5.465], [1.797, 3.47, 7.884], [8.439, 9.062, 0.404], [4.146, 7.978, 0.56], [9.969, 3.427, 9.301], [9.502, 8.275, 3.188], [5.031, 6.092, 7.98], [1.702, 2.121, 5.441], [1.535, 1.353, 2.717], [9.093, 6.343, 0.168], [6.918, 6.069, 2.685], [7.436, 4.114, 7.525], [6.397, 3.475, 1.801], [2.775, 8.001, 8.667], [1.304, 7.067, 0.83], [4.267, 10.78, 8.639], [4.583, 0.408, 5.416], [6.254, 6.225, 0.031], [10.25, 0.943, 10.442], [6.76, 3.409, 4.527], [4.739, 2.913, 9.3], [1.214, 0.063, 8.022], [7.618, 2.967, 10.346], [3.981, 1.755, 1.068], [6.284, 0.755, 3.144], [9.232, 3.703, 1.711], [9.384, 3.191, 4.231]], "Zn": [[9.545, 10.144, 9.931], [9.998, 7.84, 8.024], [6.642, 10.391, 9.117], [10.129, 10.295, 3.263], [0.586, 10.09, 6.415], [0.869, 5.038, 6.974], [3.751, 10.017, 6.921], [5.055, 1.52, 7.754], [2.575, 5.585, 1.204], [5.478, 7.252, 1.771], [10.845, 7.639, 4.574], [4.619, 6.328, 9.91], [5.883, 10.115, 4.492], [10.537, 4.342, 2.979], [4.206, 8.982, 9.749], [3.395, 0.908, 10.114], [4.679, 0.288, 2.052], [5.298, 2.169, 4.928], [9.428, 5.132, 8.526], [1.528, 9.482, 9.205], [5.55, 4.261, 7.847], [2.899, 3.407, 6.222], [9.496, 2.643, 0.169], [1.482, 6.749, 9.715], [2.869, 3.622, 9.487], [2.797, 2.803, 2.315], [3.362, 8.536, 4.592], [3.412, 6.885, 7.149]]}}, "run_times": ["r²SCAN response to a field in our DFT code, 4 runs (101 atoms): 30 to 37 s each on one H100."]}